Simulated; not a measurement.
{"formula": "LaBi3Fe4O12", "space_group": "Pm", "property": "spontaneous polarisation and its reversal", "method": {"name": "r²SCAN+U (U = 2.5 eV on Fe), by the Berry phase along a path from a relaxed non-polar structure, at 0 K", "program": "The DFT code, with our own scripts for that structure, the path, the branch and the barrier", "known_error": "In our tests on 22 ferroelectric phases, the polarisation at 0 K was typically 28% from the one measured at finite temperature and usually too high, by half or more in all five with barriers under 5 meV per atom. At worst it was 6.6 times the measured one in SrBi₂Ta₂O₉ and 3.5 times in Sn₂P₂S₆, or 1.9 and 2.3 times other published values, which we took up only after seeing those misses. No measurement tests the barrier or the field."}, "notes": ["The polarisation by this route is the change from the reference, a non-polar structure halfway to the reversed crystal, on the one branch that the Berry phase follows over 6 points of a path from there to the crystal, which are interpolated and not relaxed. It is the charge that this route carries, and one that moves other atoms, or turns whole molecules, can give another size or the opposite sign.", "The components add as vectors along the cell's oblique axes, and so aren't projections.", "The reference was relaxed with its symmetry held, and is given with its own axes, origin and order of sites.", "The shifts of the crystal's sites run from the reference to the crystal, and are measured from the mean of the O atoms.", "The reference is the top of the path. Another route could be easier.", "The ideal field comes from the path's steepest slope of the energy against the polarisation, with the whole crystal turning over at once. Real crystals switch at far lower fields, by moving the walls between domains, if they don't break down first.", "Of two far references that were found, DFT was given only the one that a learned potential, PET-OMat, chose after relaxing each itself. No value here is the potential's.", "References were sought only in the crystal's primitive cell. An antipolar order that needs a larger cell wasn't tried, and could lie far lower, even below the crystal.", "Where a cation has a lone pair, as Pb, Bi and Sn can, r²SCAN can greatly overstate the polar distortion, as it did in PbTiO₃ and Sn₂P₂S₆.", "The values leave out spin–orbit coupling.", "The remaining notes are on the crystal's structure and ground state.", "In our tests on oxides, the gap in r²SCAN with a U missed measured ones by 0.5 eV on average, and was about as often too wide as too narrow.", "With spin–orbit coupling a gap in r²SCAN+U is usually too narrow, so it needn't be nearer the real one than the gap without.", "r²SCAN+U can choose the wrong magnetic order, or give one to a crystal that really has none."], "caution": "Some of these results are doubtful; see the notes after them.", "values": {"spontaneous_polarisation_μC_per_cm2": null, "switching_barrier_upper_bound_meV_per_atom": 70.7, "polar_well_depth_upper_bound_meV_per_atom": 70.7, "ideal_switching_field_upper_bound_MV_per_cm": 424, "polarisation_by_this_route_μC_per_cm2": 3.8, "its_components_along_the_axes_μC_per_cm2": {"a": 3.7, "c": -0.8}, "quanta_between_branches_μC_per_cm2": {"a": 36.2, "c": 37.4}, "shifts_along_the_polarisation_Å": {"La": 0.02, "Bi1": -0.08, "Bi2": 0.11, "Bi3": 0.03, "Fe1": 0.01, "Fe2": 0.02, "O1": 0.44, "O2": -0.47, "O3": 0.48, "O4": -0.54, "O5": 0.1, "O6": -0.04, "O7": 0.05, "O8": -0.06}, "reference_band_gap_eV": 1.48, "reference_energy_above_the_crystal_meV_per_atom": 70.7, "reference_structure": {"space_group": "Cmmm", "cell": {"a": 7.72, "b": 7.784, "c": 7.955}, "sites": [["La", "2a", 0, 0, 0], ["Bi", "2b", 0.5, 0, 0], ["Bi", "2c", 0.5, 0, 0.5], ["Bi", "2d", 0, 0, 0.5], ["Fe", "8m", 0.25, 0.25, 0.2511], ["O", "4e", 0.25, 0.25, 0], ["O", "4f", 0.25, 0.25, 0.5], ["O", "8n", 0, 0.1869, 0.2544], ["O", "8o", 0.3127, 0, 0.2476]]}}, "structure": {"cell": {"a": 5.462, "b": 7.84, "c": 5.645, "beta": 90.47}, "sites": [["La", "1a", 0.002, 0, 0.0025], ["Bi", "1a", 0.4848, 0, 0.5056], ["Bi", "1b", 0.497, 0.5, 0.4111], ["Bi", "1b", 0.9826, 0.5, 0.9114], ["Fe", "2c", 0.4894, 0.2508, 0.958], ["Fe", "2c", 0.9915, 0.2519, 0.4595], ["O", "1a", 0.5651, 0, 0.9354], ["O", "1a", 0.896, 0, 0.4377], ["O", "1b", 0.0846, 0.5, 0.482], ["O", "1b", 0.3946, 0.5, 0.993], ["O", "2c", 0.1894, 0.2124, 0.7561], ["O", "2c", 0.2898, 0.2017, 0.2574], ["O", "2c", 0.6885, 0.2947, 0.66], ["O", "2c", 0.7933, 0.2954, 0.1582]], "relaxed_in": "r²SCAN+U (U = 2.5 eV on Fe)", "starting_structure": "a calculated one from the Materials Project"}, "ground_state": {"method": "r²SCAN+U", "program": "dft", "energy_above_hull_meV_per_atom": 21, "magnetic_order": "antiferromagnetic"}, "notes_on_the_results": {"notes": ["The polarisation is given as this route's and not as the crystal's, since the route carries so little charge for its barrier that a field is unlikely to drive it.", "The path has a gap at every point that was calculated.", "The search went on to far references, which take a large shear, or a shift of over 1.2 Å for some atom or 0.56 Å as a root mean square, but any that DFT was given couldn't be relaxed, or changed too far as it relaxed."]}, "run_times": {"this_property": ["r²SCAN+U relaxation, 3 runs (20 atoms, 36 k-points, spin-polarised): from 14 s (2 steps) to 1.8 min (27 steps) on 16 vCPUs (AMD EPYC), summing to 2.4 min.", "r²SCAN+U single point, 2 runs (20 atoms, spin-polarised): 19 s (150 k-points) and 27 s (144 k-points) on 16 vCPUs (AMD EPYC).", "r²SCAN+U single point with band energies, 3 runs (20 atoms, 150 k-points, spin-polarised): from 26 s (bands at 20 k-points) to 34 s (bands at 68 k-points) on 16 vCPUs (AMD EPYC), summing to 88 s.", "r²SCAN+U single point with Berry-phase polarisation, 6 runs (20 atoms, 100 k-points, spin-polarised): 18 to 32 s each on 16 vCPUs (AMD EPYC), summing to 2.4 min.", "The learned potential PET-OMat, screening of polarisation-switching paths (20 atoms, 2 paths): 14 s on 4 vCPUs (Intel Xeon).", "Together these used 1.9 vCPU-hours."]}}